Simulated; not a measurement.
{"material": "A free film of monoclinic (P2₁/c) ZrO2 with (011) faces, 8 layers of cations thick, at its crystal's own lattice, with 1 × (NH3 taken up) on each face of the cell", "series": ["A free film of monoclinic (P2₁/c) ZrO2 with (011) faces, 8 layers of cations thick, at its crystal's own lattice, with both faces ended alike. What changes is the ending.", "A free film of a compound in the phase monoclinic (P2₁/c) with (011) faces, 8 layers of cations thick, at its crystal's own lattice, with 1 × (NH3 taken up) on each face of the cell. What changes is the compound.", "A free film of monoclinic (P2₁/c) ZrO2 with (011) faces, 8 layers of cations thick, at its crystal's own lattice, with n × (NH3 taken up) on each face of the cell. What changes is the number n.", "A free film of ZrO2 with faces that come from the fluorite cube's {110}, 8 layers of cations thick, at its crystal's own lattice, with 1 × (NH3 taken up) on each face of the cell. What changes is the phase and its face."], "method": "Plane-wave PAW DFT in VASP 6.6.1, with static nuclei and a 600 eV cutoff, on a neutral periodic film of Zr16O32H6N2 with 14 Å of vacuum and a dipole correction. It was cut from the crystal's r²SCAN+rVV10 structure (indexed on a cell of 5.130, 5.234 and 5.291 Å at 90.0°, 99.1° and 90.0°), with a face of 5.130 × 7.442 Å at 83.5°. Energies are on a 3×1 k-mesh that is shifted off Γ. Levels are on a 2×2 one with Γ, which can miss a band's edge, and so are HSE06's energies, as differences from r²SCAN+rVV10's. One-shot HSE06 is HSE06's energy and levels on r²SCAN+rVV10's orbitals, without self-consistency. There is no vibrational energy, substrate or electrode. The learned potential PET-MAD, with an electrostatic term of ours, relaxed 483 arrangements of a face on 1 cut of the crystal, with the inside held, and then 48 whole films. With its steps, r²SCAN+rVV10 relaxed 2 structures, and this is the lowest that keeps the phase. The others ended +0.13 eV from it. No larger cell was searched, and no other phase unless the film fell into it. Every atom was free, with no symmetry. The other functionals' values are single points on that structure and on its crystal's. By our own marks, a film keeps its phase if at most a twentieth of its middle layers' bonds break, as few are new, and as vectors they lie within 0.42 Å of the crystal's on average. A bond that moves by over 1.2 Å counts as broken.", "known_errors": ["r²SCAN+rVV10's adsorption energies of water, with no vibrations, against 10 heats measured on oxides' powders: 39% off on average (our mark is 25%), and 10 are too large in size; the changes between them are 59% off (mark 50%), and 26 of 33 go the right way. This missed our marks.", "r²SCAN+rVV10's adsorption energies of water and ammonia, with no vibrations, against 6 from thermal desorption off single faces of TiO2 and MgO: 24% off on average (our mark is 25%), and 5 are too large in size; the changes between them are 40% off (mark 50%), and 6 of 6 go the right way. This met our marks.", "r²SCAN+rVV10's surface energies with water, against 7 measured on powders: 62% off on average (our mark is 25%), and 0 are too large in size; the changes between them are 92% off (mark 50%), and 13 of 17 go the right way. This missed our marks.", "The crystals' ionisation energies in HSE06, one-shot or self-consistent, against 9 from photoemission on oxides and GaN: 7% off on average (our mark is 10%), and 3 are too large in size; the changes between them are 71% off (mark 50%), and 24 of 27 go the right way. This missed our marks.", "A search with twice the effort, from another seed, found a lower form, by over 0.02 J/m², in 3 of 34 films with an ending or moved ions that keep their phase. The largest gain was 0.09 J/m², or 8% of their mean surface energy.", "The records give the forms so found, but a film with no such start may have missed as much.", "With hydrogen on the faces, the levels depend on which of several nearly tied arrangements is lowest. In 33 of our first 94 watered films with several forms, those within 0.1 eV of each other differed by over 0.5 eV in the vacuum's step, and by up to 1.9 eV, or 30% of an ionisation energy.", "In PBEsol, Quantum ESPRESSO's energies for each area differ from VASP's by 1.1% on average, in 82 of our bare films.", "On average over the 319 of our bare ZrO2 films that had both, one-shot HSE06 differs from self-consistent HSE06 by 0.2% in the energy for each area, +0.05 eV (+0.6%) in the ionisation energy and +0.12 eV (+2.4%) in the gap."], "thickness_at_the_crystal's_density_nm": 1.48, "r²SCAN+rVV10_phase": "Of the 78 bonds that its middle has as cut, it has broken 0, and it has made 0 new. As vectors they lie 0.09 Å from the crystal's. The coordination there is 6.7. So it keeps its phase.", "energies": {"about": "The film's energy over that of its crystal and the gases, for the area of its two faces, so it's their mean. The cell takes up 2 NH3, as free molecules at 0 K.", "surface_energy_J_per_m2": {"r²SCAN+rVV10": 1.098, "r²SCAN": 0.939, "PBEsol": 0.864, "LDA": 0.931, "one-shot HSE06": 0.844, "spread_as_percent_of_the_main_value": 23}, "the_compound's_usual_phase": "monoclinic (P2₁/c)", "the_film's_energy_over_that_phase's_crystal_and_the_gases_meV_per_cation": {"r²SCAN+rVV10": 324.9, "r²SCAN": 278.0, "PBEsol": 255.8, "LDA": 275.6, "one-shot HSE06": 249.6}, "coverage": "2.64 × (NH3 taken up) per nm²", "energy_of_the_change_from_the_bare_film_eV": {"for": "each (NH3 taken up)", "r²SCAN+rVV10": -1.666, "r²SCAN": -1.538, "PBEsol": -1.482, "LDA": -1.794, "one-shot HSE06": -1.521, "methods_agree_on_the_sign": "yes"}}, "r²SCAN+rVV10_stress": {"about": "The film's stress beyond its crystal's, as the mean of its two faces. It's positive where a face would shrink, and x is along the cell's first axis.", "surface_stress_N_per_m": {"xx": -2.49, "yy": 1.64, "xy": 0.02}}, "levels_eV": {"the_top's_vacuum_over_the_bottom's": {"r²SCAN+rVV10": -0.01, "r²SCAN": -0.01, "PBEsol": -0.01, "LDA": -0.01}, "about_the_edges": "Against the vacuum beside each face. The film's own edges are its last filled and first empty levels, wherever in the film they lie. The crystal's edges are those of the bulk, placed by the mean potential at the middle layers' cations, so they leave out surface states and confinement.", "the_film's_own_edges": {"r²SCAN+rVV10": {"top": {"ionisation_energy": 5.91, "electron_affinity": 1.85}, "bottom": {"ionisation_energy": 5.92, "electron_affinity": 1.86}, "gap": 4.06}, "one-shot HSE06": {"top": {"ionisation_energy": 6.6, "electron_affinity": 1.41}, "bottom": {"ionisation_energy": 6.61, "electron_affinity": 1.41}, "gap": 5.2}}, "the_crystal's_edges": {"r²SCAN+rVV10": {"top": {"ionisation_energy": 6.11, "electron_affinity": 1.96}, "bottom": {"ionisation_energy": 6.12, "electron_affinity": 1.97}, "gap": 4.15}, "one-shot HSE06": {"top": {"ionisation_energy": 6.84, "electron_affinity": 1.53}, "bottom": {"ionisation_energy": 6.84, "electron_affinity": 1.53}, "gap": 5.31}}, "change_in_the_crystal's_ionisation_energy_from_the_bare_film_as_the_faces'_mean": {"r²SCAN+rVV10": -0.18, "one-shot HSE06": -0.18, "methods_agree_on_the_sign": "yes"}}, "r²SCAN+rVV10_structure": {"about": "Coordinations are Hoppe's effective ones, with their weighted bond lengths. An anion's charge is Bader's, with its hydrogens'. A face's anions are those down to 1.2 Å under its outer layer of cations.", "space_group_within_0.05_A": "P-1", "its_cut_leaves_two_like_faces": true, "the_crystal": {"coordination": 6.7, "bond_A": 2.143, "bader_charge_e": 2.67, "anions": ["4 O on 3 cations at 2.10 Å, -1.31 e", "4 O on 4 cations at 2.21 Å, -1.36 e"]}, "layers_of_cations_from_the_top": {"coordination": [5.8, 6.5, 6.8, 6.7, 6.7, 6.8, 6.5, 5.8], "bond_A": [2.104, 2.142, 2.14, 2.14, 2.14, 2.14, 2.142, 2.104], "bader_charge_e": [2.64, 2.66, 2.68, 2.67, 2.67, 2.68, 2.66, 2.64]}, "spacings_between_them_A": [1.425, 2.206, 1.533, 2.163, 1.533, 2.206, 1.425], "their_changes_from_the_crystal's_percent": [-8.1, 2.8, -1.2, 0.8, -1.2, 2.8, -8.1], "each_face's_anions_and_any_foreign_ones_inside": {"top": ["1 NH2 on 2 cations at 2.32 Å, -0.61 e", "4 O on 3 cations at 2.12 Å, -1.32 e", "1 OH on 1 cation at 1.96 Å, -0.67 e"], "bottom": ["1 NH2 on 2 cations at 2.32 Å, -0.61 e", "4 O on 3 cations at 2.12 Å, -1.32 e", "1 OH on 1 cation at 1.96 Å, -0.67 e"]}, "cell_A": [[5.13, 0.0, 0.0], [0.84, 7.395, 0.0], [0.0, 0.0, 32.5]], "fractional_positions": {"H": "0.5765 0.8852 0.7844; 0.2745 0.6121 0.7352; 0.1557 0.4174 0.7311; 0.7805 0.0952 0.2688; 0.6620 0.9005 0.2648; 0.3581 0.6294 0.2156", "O": "0.5220 0.8996 0.7564; 0.8501 0.1246 0.6997; 0.7656 0.6299 0.6945; 0.3826 0.1604 0.6780; 0.2726 0.8335 0.6708; 0.9247 0.3617 0.6417; 0.8167 0.8810 0.6389; 0.4314 0.4743 0.6343; 0.3344 0.0125 0.5946; 0.9540 0.6219 0.5889; 0.8539 0.1407 0.5834; 0.4892 0.6644 0.5601; 0.3628 0.3415 0.5538; 0.9968 0.8654 0.5300; 0.8982 0.3879 0.5251; 0.5180 0.9917 0.5200; 0.4183 0.5209 0.4799; 0.0381 0.1248 0.4748; 0.9395 0.6471 0.4699; 0.5735 0.1711 0.4461; 0.4470 0.8483 0.4399; 0.0825 0.3720 0.4165; 0.9823 0.8907 0.4111; 0.6019 0.5001 0.4054; 0.5049 0.0382 0.3656; 0.1196 0.6316 0.3610; 0.0115 0.1509 0.3582; 0.6637 0.6790 0.3292; 0.5537 0.3522 0.3219; 0.1707 0.8827 0.3054; 0.0861 0.3878 0.3002; 0.4134 0.6133 0.2435", "N": "0.2773 0.4987 0.7177; 0.6590 0.0139 0.2823", "Zr": "0.6033 0.9126 0.6977; 0.6174 0.3673 0.6866; 0.0731 0.6239 0.6531; 0.0840 0.0838 0.6435; 0.6839 0.4182 0.5848; 0.6889 0.8773 0.5760; 0.1647 0.1293 0.5382; 0.1708 0.5891 0.5283; 0.7656 0.9234 0.4717; 0.7716 0.3834 0.4617; 0.2475 0.6353 0.4239; 0.2524 0.0944 0.4151; 0.8523 0.4288 0.3564; 0.8632 0.8886 0.3469; 0.3188 0.1450 0.3134; 0.3330 0.5997 0.3022"}}, "run_times": ["a crystal's r²SCAN+rVV10 relaxation in VASP, with steps from PET-MAD (12 atoms): 274 s on 16 vCPUs (AMD EPYC).", "a search of the faces with the learned potential PET-MAD, 5 runs (48 to 56 atoms): 86 to 357 s each on 16 vCPUs (AMD EPYC, Intel Xeon).", "a film's r²SCAN+rVV10 relaxation in VASP, with steps from PET-MAD, 3 runs (48 to 56 atoms): 653 to 987 s each on 16 vCPUs (AMD EPYC, Intel Xeon).", "relaxations with the learned potential PET-MAD, 3 runs (48 to 56 atoms): 27 to 54 s each on 8 vCPUs (AMD EPYC, Intel Xeon).", "a film's single points in VASP, in r²SCAN+rVV10, r²SCAN, PBEsol and the LDA, with Bader's charges by critic2, 2 runs (48 to 56 atoms): 1,017 to 1,303 s each on 16 vCPUs (AMD EPYC).", "a film's one-shot HSE06 single point in VASP, after one in r²SCAN+rVV10, 2 runs (48 to 56 atoms): 877 to 920 s each on 16 vCPUs (AMD EPYC, Intel Xeon).", "a crystal's single points in VASP, in r²SCAN+rVV10, r²SCAN, PBEsol and the LDA, with Bader's charges by critic2 (12 atoms): 224 s on 8 vCPUs (AMD EPYC).", "a crystal's one-shot HSE06 single point in VASP, after one in r²SCAN+rVV10, 2 runs (12 atoms): 176 to 197 s each on 8 vCPUs (AMD EPYC).", "a crystal's single points in VASP, in r²SCAN+rVV10, r²SCAN, PBEsol and the LDA, with Bader's charges by critic2 (12 atoms): 179 s on 16 vCPUs (AMD EPYC).", "a film's HSE06 single point in VASP, after one in r²SCAN+rVV10 (48 atoms): 4,345 s on 32 vCPUs (AMD EPYC).", "a crystal's HSE06 single point in VASP, after one in r²SCAN+rVV10 (12 atoms): 1,175 s on 32 vCPUs (AMD EPYC).", "a molecule's r²SCAN+rVV10 relaxation in VASP, and its single points in the other functionals (4 atoms): 344 s on 16 vCPUs (Intel Xeon)."]}